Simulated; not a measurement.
{"series": "one dangling bond's passivants (at H168, a dangling bond on Si, backed by three N) in a stack of Si₃N₄ on the polar faces of Al₀.₂₅Ga₀.₇₅N, by the passivant", "what_changes": "the passivant", "about": "These values are gathered from the members' own records, and the series may have further members that aren't given here. A pair of members is compared in the methods that have both. The methods disagree on it if two put it in opposite orders, each by more than any stated margin, and it's otherwise too close to tell if one is within that margin. Signs are counted likewise. A percentage is null where the mean size is within the margin. Agreement between methods doesn't show that they're right.", "quantities": [{"quantity": "the energy that passivation takes up, in eV, with atoms exchanged with their elements and the Fermi level at mid-gap in Al₀.₂₅Ga₀.₇₅N", "methods_and_checks": ["Plane-wave PAW DFT, with waves that fade out about a cutoff of 510 eV and end at 561, the one k-point (¼, ¼, ¼) and 0.01 eV of Gaussian smearing. The meta-GGA r²SCAN and the screened hybrid HSE06 each relaxed all the atoms, at a fixed lattice. The learned potential PET-MAD proposed the forms. Each defect is in its lowest held charge, and a group such as OH is whole unless a note says otherwise. A layer's band edges are calculated apart, in the same functional on a k-mesh, and lined up by the potential at its inner atoms. They are the bulk material's, and lack a thin layer's confinement, though a monolayer's are those of the lone sheet. A crystal's have r²SCAN's shift from spin–orbit coupling, which nothing else has, and a glass's lie in the tails of its bands. Against 10 measured activation energies of H₂'s reaction with dangling bonds and of the H's loss, with zero-point terms, HSE06 was 0.35 eV off on average (16% of their size). That missed our marks, but beat predicting no change between like cases. The others' mean misses were: HISS 0.36 eV (17%), r²SCAN 0.39 eV (18%). At the Si and Ge of a channel, its barriers counted from H₂ in the gas were on average 0.33 eV too low (21%), and its energies to free an H atom 0.48 eV too high (18%). Some of the measured barriers count from H₂ dissolved in the oxide, which could move that first error by 0.1 eV (6%) either way. Those are all in Si, SiGe, SiC or SiO₂, and no other material's, passivant's or step's energy was checked. r²SCAN's anharmonic X–H stretches were on average 2.6% from 12 measured ones, some of them on free surfaces. That failed our check, as it did no better between like cases than predicting no change. Against 10 measured levels of dangling bonds at Si and SiC under SiO₂, HSE06 was 0.58 eV off on average (28% of the gap). That failed our check, as it did no better between like cases than predicting no change. On Si its +1/0 levels were on average 0.31 eV too low (28%), and its 0/−1 levels 0.13 eV too high (12%). On SiC those of a C adatom over a second-layer C, which may not be the measured centre, were 2.01 eV too high (62%). On the hollow site, which was tried afterwards, its +1/0 level was 0.43 eV too low (13%), and its 0/−1 level 0.92 eV too high (28%). Against 46 measured levels of main-group defects in bulk crystals, placed in the middle of such stacks' channels, HSE06 gave a value for 43, and was 0.13 eV off on average (7% of the gap). That missed our marks, but beat predicting no change between like cases. Against 24 measured levels of transition metals placed likewise, HSE06 was 0.18 eV off on average (13% of the gap). That passed our check. Against 9 measured levels in insulators, which are less surely assigned, HSE06 gave a value for 7, and was 0.54 eV off on average (8% of the insulator's calculated gap), mostly too low. That missed our marks, but beat predicting no change between like cases. Against 36 measured valence offsets at insulators, HSE06 was 0.73 eV off on average (36% of their size), mostly too low. That missed our marks, but beat predicting no change between like cases. HSE06's isotropic hyperfine couplings were a median of 22% from 9 measured ones. That missed our marks, but beat predicting no change between like cases. For Si₃N₄ on the polar faces of Al₀.₂₅Ga₀.₇₅N, the HSE06 barrier for holes from Al₀.₂₅Ga₀.₇₅N into amorphous Si₃N₄, at its (0001) face, is 0.83 eV (19% of the latter layer's calculated gap) under one laboratory's measurement. For Si₃N₄ on the polar faces of Al₀.₂₅Ga₀.₇₅N, the HSE06 barrier for electrons from Al₀.₂₅Ga₀.₇₅N into amorphous Si₃N₄, at its (0001) face, is 0.70 eV (94%) over one laboratory's measurement. At the nitride's K centre (a dangling bond on Si with three N behind it), HSE06 had the neutral's spin on that Si, as measured, at 6 of 6 sites, and the measured negative U at 2 of 6 sites (with no value at 1). The mean of its two levels was 1.22 eV too low (27% of the gap). This is no independent check. "]}, {"quantity": "the level +1/0 with the passivant, in eV over the valence edge of Al₀.₂₅Ga₀.₇₅N", "methods_and_checks": ["Plane-wave PAW DFT, with waves that fade out about a cutoff of 510 eV and end at 561, the one k-point (¼, ¼, ¼) and 0.01 eV of Gaussian smearing. The meta-GGA r²SCAN and the screened hybrid HSE06 each relaxed all the atoms, at a fixed lattice. The learned potential PET-MAD proposed the forms. Each defect is in its lowest held charge, and a group such as OH is whole unless a note says otherwise. A layer's band edges are calculated apart, in the same functional on a k-mesh, and lined up by the potential at its inner atoms. They are the bulk material's, and lack a thin layer's confinement, though a monolayer's are those of the lone sheet. A crystal's have r²SCAN's shift from spin–orbit coupling, which nothing else has, and a glass's lie in the tails of its bands. Against 10 measured activation energies of H₂'s reaction with dangling bonds and of the H's loss, with zero-point terms, HSE06 was 0.35 eV off on average (16% of their size). That missed our marks, but beat predicting no change between like cases. The others' mean misses were: HISS 0.36 eV (17%), r²SCAN 0.39 eV (18%). At the Si and Ge of a channel, its barriers counted from H₂ in the gas were on average 0.33 eV too low (21%), and its energies to free an H atom 0.48 eV too high (18%). Some of the measured barriers count from H₂ dissolved in the oxide, which could move that first error by 0.1 eV (6%) either way. Those are all in Si, SiGe, SiC or SiO₂, and no other material's, passivant's or step's energy was checked. r²SCAN's anharmonic X–H stretches were on average 2.6% from 12 measured ones, some of them on free surfaces. That failed our check, as it did no better between like cases than predicting no change. Against 10 measured levels of dangling bonds at Si and SiC under SiO₂, HSE06 was 0.58 eV off on average (28% of the gap). That failed our check, as it did no better between like cases than predicting no change. On Si its +1/0 levels were on average 0.31 eV too low (28%), and its 0/−1 levels 0.13 eV too high (12%). On SiC those of a C adatom over a second-layer C, which may not be the measured centre, were 2.01 eV too high (62%). On the hollow site, which was tried afterwards, its +1/0 level was 0.43 eV too low (13%), and its 0/−1 level 0.92 eV too high (28%). Against 46 measured levels of main-group defects in bulk crystals, placed in the middle of such stacks' channels, HSE06 gave a value for 43, and was 0.13 eV off on average (7% of the gap). That missed our marks, but beat predicting no change between like cases. Against 24 measured levels of transition metals placed likewise, HSE06 was 0.18 eV off on average (13% of the gap). That passed our check. Against 9 measured levels in insulators, which are less surely assigned, HSE06 gave a value for 7, and was 0.54 eV off on average (8% of the insulator's calculated gap), mostly too low. That missed our marks, but beat predicting no change between like cases. Against 36 measured valence offsets at insulators, HSE06 was 0.73 eV off on average (36% of their size), mostly too low. That missed our marks, but beat predicting no change between like cases. HSE06's isotropic hyperfine couplings were a median of 22% from 9 measured ones. That missed our marks, but beat predicting no change between like cases. For Si₃N₄ on the polar faces of Al₀.₂₅Ga₀.₇₅N, the HSE06 barrier for holes from Al₀.₂₅Ga₀.₇₅N into amorphous Si₃N₄, at its (0001) face, is 0.83 eV (19% of the latter layer's calculated gap) under one laboratory's measurement. For Si₃N₄ on the polar faces of Al₀.₂₅Ga₀.₇₅N, the HSE06 barrier for electrons from Al₀.₂₅Ga₀.₇₅N into amorphous Si₃N₄, at its (0001) face, is 0.70 eV (94%) over one laboratory's measurement. At the nitride's K centre (a dangling bond on Si with three N behind it), HSE06 had the neutral's spin on that Si, as measured, at 6 of 6 sites, and the measured negative U at 2 of 6 sites (with no value at 1). The mean of its two levels was 1.22 eV too low (27% of the gap). This is no independent check. "], "members": [{"member": "As in place of the Si", "note": "With the passivant: In HSE06's charge +1 every held start rebonded, so that the defect left the site at which it was made, or spread into the glass. A level to a charge that stayed includes that rearrangement, which needn't be undone when the carrier returns.", "HSE06": 0.56, "HISS": 0.86, "TASK": 0.06, "r²SCAN": 0.13}, {"member": "O", "note": "In HSE06 these two charges are never the lowest together. The stack was built round an H atom at this site, so a larger passivant may have less room than one that was there as the insulator grew. In HSE06 the passivant isn't only a cap, as it also bonds to other atoms: in charge +1 and −1, Si227; in charge 0, Al23. Such a charge's energies aren't those of one bond. With the passivant: In HSE06's charge +1 the defect's rebonding has left Si222 short of a bond, about 4 Å away and 3.1 Å into the amorphous Si₃N₄ from interface 2, the N face, (000-1), of Al₀.₂₅Ga₀.₇₅N under Si₃N₄. A carrier on such an atom counts as staying at the defect, but the place given and the model of the images don't follow it there. ", "HSE06": 3.08, "HISS": 3.51, "TASK": 2.23, "r²SCAN": 2.21}, {"member": "P in place of the Si", "note": "In HSE06 these two charges are never the lowest together. With the passivant: In HSE06's charge +2 every held start rebonded, so that the defect left the site at which it was made, or spread into the glass. A level to a charge that stayed includes that rearrangement, which needn't be undone when the carrier returns.", "HSE06": 1.6, "HISS": 2.06, "TASK": 1.28, "r²SCAN": 1.09}], "agreement": {"margin": 0.05, "HISS against HSE06": {"on_each_member's_sign": {"agree": 3, "disagree": 0}, "on_each_pair's_order": {"agree": 3, "disagree": 0}, "mean_difference": 0.397, "mean_absolute_difference_as_percent_of_the_mean_size": 22.7, "mean_absolute_difference_in_changes_between_members_as_percent_of_their_mean_size": 6.3}, "TASK against HSE06": {"on_each_member's_sign": {"agree": 3, "disagree": 0}, "on_each_pair's_order": {"agree": 3, "disagree": 0}, "mean_difference": -0.557, "mean_absolute_difference_as_percent_of_the_mean_size": 31.9, "mean_absolute_difference_in_changes_between_members_as_percent_of_their_mean_size": 21.0}, "r²SCAN against HSE06": {"on_each_member's_sign": {"agree": 3, "disagree": 0}, "on_each_pair's_order": {"agree": 3, "disagree": 0}, "mean_difference": -0.603, "mean_absolute_difference_as_percent_of_the_mean_size": 34.5, "mean_absolute_difference_in_changes_between_members_as_percent_of_their_mean_size": 17.5}}}, {"quantity": "the level 0/−1 with the passivant, in eV over the valence edge of Al₀.₂₅Ga₀.₇₅N", "methods_and_checks": ["Plane-wave PAW DFT, with waves that fade out about a cutoff of 510 eV and end at 561, the one k-point (¼, ¼, ¼) and 0.01 eV of Gaussian smearing. The meta-GGA r²SCAN and the screened hybrid HSE06 each relaxed all the atoms, at a fixed lattice. The learned potential PET-MAD proposed the forms. Each defect is in its lowest held charge, and a group such as OH is whole unless a note says otherwise. A layer's band edges are calculated apart, in the same functional on a k-mesh, and lined up by the potential at its inner atoms. They are the bulk material's, and lack a thin layer's confinement, though a monolayer's are those of the lone sheet. A crystal's have r²SCAN's shift from spin–orbit coupling, which nothing else has, and a glass's lie in the tails of its bands. Against 10 measured activation energies of H₂'s reaction with dangling bonds and of the H's loss, with zero-point terms, HSE06 was 0.35 eV off on average (16% of their size). That missed our marks, but beat predicting no change between like cases. The others' mean misses were: HISS 0.36 eV (17%), r²SCAN 0.39 eV (18%). At the Si and Ge of a channel, its barriers counted from H₂ in the gas were on average 0.33 eV too low (21%), and its energies to free an H atom 0.48 eV too high (18%). Some of the measured barriers count from H₂ dissolved in the oxide, which could move that first error by 0.1 eV (6%) either way. Those are all in Si, SiGe, SiC or SiO₂, and no other material's, passivant's or step's energy was checked. r²SCAN's anharmonic X–H stretches were on average 2.6% from 12 measured ones, some of them on free surfaces. That failed our check, as it did no better between like cases than predicting no change. Against 10 measured levels of dangling bonds at Si and SiC under SiO₂, HSE06 was 0.58 eV off on average (28% of the gap). That failed our check, as it did no better between like cases than predicting no change. On Si its +1/0 levels were on average 0.31 eV too low (28%), and its 0/−1 levels 0.13 eV too high (12%). On SiC those of a C adatom over a second-layer C, which may not be the measured centre, were 2.01 eV too high (62%). On the hollow site, which was tried afterwards, its +1/0 level was 0.43 eV too low (13%), and its 0/−1 level 0.92 eV too high (28%). Against 46 measured levels of main-group defects in bulk crystals, placed in the middle of such stacks' channels, HSE06 gave a value for 43, and was 0.13 eV off on average (7% of the gap). That missed our marks, but beat predicting no change between like cases. Against 24 measured levels of transition metals placed likewise, HSE06 was 0.18 eV off on average (13% of the gap). That passed our check. Against 9 measured levels in insulators, which are less surely assigned, HSE06 gave a value for 7, and was 0.54 eV off on average (8% of the insulator's calculated gap), mostly too low. That missed our marks, but beat predicting no change between like cases. Against 36 measured valence offsets at insulators, HSE06 was 0.73 eV off on average (36% of their size), mostly too low. That missed our marks, but beat predicting no change between like cases. HSE06's isotropic hyperfine couplings were a median of 22% from 9 measured ones. That missed our marks, but beat predicting no change between like cases. For Si₃N₄ on the polar faces of Al₀.₂₅Ga₀.₇₅N, the HSE06 barrier for holes from Al₀.₂₅Ga₀.₇₅N into amorphous Si₃N₄, at its (0001) face, is 0.83 eV (19% of the latter layer's calculated gap) under one laboratory's measurement. For Si₃N₄ on the polar faces of Al₀.₂₅Ga₀.₇₅N, the HSE06 barrier for electrons from Al₀.₂₅Ga₀.₇₅N into amorphous Si₃N₄, at its (0001) face, is 0.70 eV (94%) over one laboratory's measurement. At the nitride's K centre (a dangling bond on Si with three N behind it), HSE06 had the neutral's spin on that Si, as measured, at 6 of 6 sites, and the measured negative U at 2 of 6 sites (with no value at 1). The mean of its two levels was 1.22 eV too low (27% of the gap). This is no independent check. "]}, {"quantity": "the level −1/−2 with the passivant, in eV over the valence edge of Al₀.₂₅Ga₀.₇₅N", "methods_and_checks": ["Plane-wave PAW DFT, with waves that fade out about a cutoff of 510 eV and end at 561, the one k-point (¼, ¼, ¼) and 0.01 eV of Gaussian smearing. The meta-GGA r²SCAN and the screened hybrid HSE06 each relaxed all the atoms, at a fixed lattice. The learned potential PET-MAD proposed the forms. Each defect is in its lowest held charge, and a group such as OH is whole unless a note says otherwise. A layer's band edges are calculated apart, in the same functional on a k-mesh, and lined up by the potential at its inner atoms. They are the bulk material's, and lack a thin layer's confinement, though a monolayer's are those of the lone sheet. A crystal's have r²SCAN's shift from spin–orbit coupling, which nothing else has, and a glass's lie in the tails of its bands. Against 10 measured activation energies of H₂'s reaction with dangling bonds and of the H's loss, with zero-point terms, HSE06 was 0.35 eV off on average (16% of their size). That missed our marks, but beat predicting no change between like cases. The others' mean misses were: HISS 0.36 eV (17%), r²SCAN 0.39 eV (18%). At the Si and Ge of a channel, its barriers counted from H₂ in the gas were on average 0.33 eV too low (21%), and its energies to free an H atom 0.48 eV too high (18%). Some of the measured barriers count from H₂ dissolved in the oxide, which could move that first error by 0.1 eV (6%) either way. Those are all in Si, SiGe, SiC or SiO₂, and no other material's, passivant's or step's energy was checked. r²SCAN's anharmonic X–H stretches were on average 2.6% from 12 measured ones, some of them on free surfaces. That failed our check, as it did no better between like cases than predicting no change. Against 10 measured levels of dangling bonds at Si and SiC under SiO₂, HSE06 was 0.58 eV off on average (28% of the gap). That failed our check, as it did no better between like cases than predicting no change. On Si its +1/0 levels were on average 0.31 eV too low (28%), and its 0/−1 levels 0.13 eV too high (12%). On SiC those of a C adatom over a second-layer C, which may not be the measured centre, were 2.01 eV too high (62%). On the hollow site, which was tried afterwards, its +1/0 level was 0.43 eV too low (13%), and its 0/−1 level 0.92 eV too high (28%). Against 46 measured levels of main-group defects in bulk crystals, placed in the middle of such stacks' channels, HSE06 gave a value for 43, and was 0.13 eV off on average (7% of the gap). That missed our marks, but beat predicting no change between like cases. Against 24 measured levels of transition metals placed likewise, HSE06 was 0.18 eV off on average (13% of the gap). That passed our check. Against 9 measured levels in insulators, which are less surely assigned, HSE06 gave a value for 7, and was 0.54 eV off on average (8% of the insulator's calculated gap), mostly too low. That missed our marks, but beat predicting no change between like cases. Against 36 measured valence offsets at insulators, HSE06 was 0.73 eV off on average (36% of their size), mostly too low. That missed our marks, but beat predicting no change between like cases. HSE06's isotropic hyperfine couplings were a median of 22% from 9 measured ones. That missed our marks, but beat predicting no change between like cases. For Si₃N₄ on the polar faces of Al₀.₂₅Ga₀.₇₅N, the HSE06 barrier for holes from Al₀.₂₅Ga₀.₇₅N into amorphous Si₃N₄, at its (0001) face, is 0.83 eV (19% of the latter layer's calculated gap) under one laboratory's measurement. For Si₃N₄ on the polar faces of Al₀.₂₅Ga₀.₇₅N, the HSE06 barrier for electrons from Al₀.₂₅Ga₀.₇₅N into amorphous Si₃N₄, at its (0001) face, is 0.70 eV (94%) over one laboratory's measurement. At the nitride's K centre (a dangling bond on Si with three N behind it), HSE06 had the neutral's spin on that Si, as measured, at 6 of 6 sites, and the measured negative U at 2 of 6 sites (with no value at 1). The mean of its two levels was 1.22 eV too low (27% of the gap). This is no independent check. "]}, {"quantity": "the binding energy against the free atoms or radicals, in eV, with the Fermi level at mid-gap in Al₀.₂₅Ga₀.₇₅N", "methods_and_checks": ["Plane-wave PAW DFT, with waves that fade out about a cutoff of 510 eV and end at 561, the one k-point (¼, ¼, ¼) and 0.01 eV of Gaussian smearing. The meta-GGA r²SCAN and the screened hybrid HSE06 each relaxed all the atoms, at a fixed lattice. The learned potential PET-MAD proposed the forms. Each defect is in its lowest held charge, and a group such as OH is whole unless a note says otherwise. A layer's band edges are calculated apart, in the same functional on a k-mesh, and lined up by the potential at its inner atoms. They are the bulk material's, and lack a thin layer's confinement, though a monolayer's are those of the lone sheet. A crystal's have r²SCAN's shift from spin–orbit coupling, which nothing else has, and a glass's lie in the tails of its bands. Against 10 measured activation energies of H₂'s reaction with dangling bonds and of the H's loss, with zero-point terms, HSE06 was 0.35 eV off on average (16% of their size). That missed our marks, but beat predicting no change between like cases. The others' mean misses were: HISS 0.36 eV (17%), r²SCAN 0.39 eV (18%). At the Si and Ge of a channel, its barriers counted from H₂ in the gas were on average 0.33 eV too low (21%), and its energies to free an H atom 0.48 eV too high (18%). Some of the measured barriers count from H₂ dissolved in the oxide, which could move that first error by 0.1 eV (6%) either way. Those are all in Si, SiGe, SiC or SiO₂, and no other material's, passivant's or step's energy was checked. r²SCAN's anharmonic X–H stretches were on average 2.6% from 12 measured ones, some of them on free surfaces. That failed our check, as it did no better between like cases than predicting no change. Against 10 measured levels of dangling bonds at Si and SiC under SiO₂, HSE06 was 0.58 eV off on average (28% of the gap). That failed our check, as it did no better between like cases than predicting no change. On Si its +1/0 levels were on average 0.31 eV too low (28%), and its 0/−1 levels 0.13 eV too high (12%). On SiC those of a C adatom over a second-layer C, which may not be the measured centre, were 2.01 eV too high (62%). On the hollow site, which was tried afterwards, its +1/0 level was 0.43 eV too low (13%), and its 0/−1 level 0.92 eV too high (28%). Against 46 measured levels of main-group defects in bulk crystals, placed in the middle of such stacks' channels, HSE06 gave a value for 43, and was 0.13 eV off on average (7% of the gap). That missed our marks, but beat predicting no change between like cases. Against 24 measured levels of transition metals placed likewise, HSE06 was 0.18 eV off on average (13% of the gap). That passed our check. Against 9 measured levels in insulators, which are less surely assigned, HSE06 gave a value for 7, and was 0.54 eV off on average (8% of the insulator's calculated gap), mostly too low. That missed our marks, but beat predicting no change between like cases. Against 36 measured valence offsets at insulators, HSE06 was 0.73 eV off on average (36% of their size), mostly too low. That missed our marks, but beat predicting no change between like cases. HSE06's isotropic hyperfine couplings were a median of 22% from 9 measured ones. That missed our marks, but beat predicting no change between like cases. For Si₃N₄ on the polar faces of Al₀.₂₅Ga₀.₇₅N, the HSE06 barrier for holes from Al₀.₂₅Ga₀.₇₅N into amorphous Si₃N₄, at its (0001) face, is 0.83 eV (19% of the latter layer's calculated gap) under one laboratory's measurement. For Si₃N₄ on the polar faces of Al₀.₂₅Ga₀.₇₅N, the HSE06 barrier for electrons from Al₀.₂₅Ga₀.₇₅N into amorphous Si₃N₄, at its (0001) face, is 0.70 eV (94%) over one laboratory's measurement. At the nitride's K centre (a dangling bond on Si with three N behind it), HSE06 had the neutral's spin on that Si, as measured, at 6 of 6 sites, and the measured negative U at 2 of 6 sites (with no value at 1). The mean of its two levels was 1.22 eV too low (27% of the gap). This is no independent check. "], "members": [{"member": "Br", "note": "At mid-gap HSE06 has the charge +1 when bare, and 0 with the passivant. The stack was built round an H atom at this site, so a larger passivant may have less room than one that was there as the insulator grew.", "HSE06": 1.13, "HISS": 1.4, "r²SCAN": 1.51}, {"member": "Cl", "note": "At mid-gap HSE06 has the charge +1 when bare, and 0 with the passivant. The stack was built round an H atom at this site, so a larger passivant may have less room than one that was there as the insulator grew.", "HSE06": 2.36, "HISS": 2.62, "r²SCAN": 2.75}, {"member": "F", "note": "At mid-gap HSE06 has the charge +1 when bare, and 0 with the passivant. The stack was built round an H atom at this site, so a larger passivant may have less room than one that was there as the insulator grew. With the passivant: In HSE06's charge +2 the stack's own anions have bonded to each other (N259–N273), which takes two holes. A level that makes such a bond may be the stack's own, and the search reaches it beside only some defects. ", "HSE06": 5.21, "HISS": 5.49, "r²SCAN": 5.67}, {"member": "H", "note": "At mid-gap HSE06 has the charge +1 when bare, and 0 with the passivant. At the valence edge the capped site is only metastable, as HSE06 puts it 3.88 eV over the bare defect and a separate proton. The energies given are the capped site's, and no form with the H as a proton beside the bare defect is counted.", "HSE06": 2.57, "HISS": 2.75, "r²SCAN": 2.86}, {"member": "NH₂", "note": "At mid-gap HSE06 has the charge +1 when bare, and 0 with the passivant. The stack was built round an H atom at this site, so a larger passivant may have less room than one that was there as the insulator grew.", "HSE06": 2.87, "HISS": 3.15, "r²SCAN": 3.18}, {"member": "O", "note": "At mid-gap HSE06 has the charge +1 when bare, and +1 with the passivant. The stack was built round an H atom at this site, so a larger passivant may have less room than one that was there as the insulator grew. In HSE06 the passivant isn't only a cap, as it also bonds to other atoms: in charge +1 and −1, Si227; in charge 0, Al23. Such a charge's energies aren't those of one bond. With the passivant: In HSE06's charge +1 the defect's rebonding has left Si222 short of a bond, about 4 Å away and 3.1 Å into the amorphous Si₃N₄ from interface 2, the N face, (000-1), of Al₀.₂₅Ga₀.₇₅N under Si₃N₄. A carrier on such an atom counts as staying at the defect, but the place given and the model of the images don't follow it there. ", "HSE06": 5.3, "HISS": 5.48, "r²SCAN": 5.55}, {"member": "OH", "note": "At mid-gap HSE06 has the charge +1 when bare, and 0 with the passivant. The stack was built round an H atom at this site, so a larger passivant may have less room than one that was there as the insulator grew.", "HSE06": 4.17, "HISS": 4.44, "r²SCAN": 4.56}], "agreement": {"margin": 0.05, "all methods": {"on_each_member's_sign": {"agree": 7, "disagree": 0}, "on_each_pair's_order": {"agree": 20, "disagree": 1}}, "HISS against HSE06": {"on_each_member's_sign": {"agree": 7, "disagree": 0}, "on_each_pair's_order": {"agree": 20, "disagree": 0, "too_close_to_tell": 1}, "mean_difference": 0.246, "mean_absolute_difference_as_percent_of_the_mean_size": 7.3, "mean_absolute_difference_in_changes_between_members_as_percent_of_their_mean_size": 2.6}, "r²SCAN against HSE06": {"on_each_member's_sign": {"agree": 7, "disagree": 0}, "on_each_pair's_order": {"agree": 20, "disagree": 1}, "mean_difference": 0.353, "mean_absolute_difference_as_percent_of_the_mean_size": 10.5, "mean_absolute_difference_in_changes_between_members_as_percent_of_their_mean_size": 4.6}}}]}